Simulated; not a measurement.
{"formula": "Ti5Ir4Pt", "space_group": "P4/mmm", "property": "orbital make-up of the electronic states", "method": {"name": "r²SCAN, with Löwdin's projections of the states", "program": "our DFT code", "known_error": "In our tests on 61 crystals, our DFT code and VASP agreed within 0.05 eV on a centre and 1 point on a share nine times in ten, but another choice of orbitals often changes a share by 10 to 60% of itself, and typically moves a centre by 0.1 eV, or by 0.3 for an early metal's d and 0.7 for a metal's p."}, "notes": ["Our DFT code projects the states on free atoms' orbitals, made orthogonal by Löwdin's method, and our own script averages over energy, so counts and shares are approximate.", "A shell's centre is the mean energy of the middle 80% of its filled states, over all its element's atoms, and its marks are the means around their 10% and 90% points. Its count includes its share of the bonds, so a formally empty shell has one too.", "Energies are from the Fermi level, and states are counted down to −12 eV, or −17 for Ti 3d. A shell may have gaps between its marks, so its centre is a mean and needn't be a level. Weight in a distant band can pull a mark far out, and the centre too.", "Densities of states are of both spins, and are converged to about 5%, except beside narrow peaks and in dips. Those at the Fermi level are averaged over about 0.1 eV, so beside a steep edge they take in its tail.", "The rest of the states lies in shells that aren't named, such as most elements' outer s, or in no orbital, as between the atoms. Most metals' empty p shells aren't projected on, so their neighbours' counts and shares take in part of that weight.", "These states are calculated without spin–orbit coupling, which would split Ir 5d and Pt 5d.", "The remaining notes are on the crystal's structure and ground state.", "r²SCAN can give a metal moments that are too large, or that the real one lacks, and can choose the wrong order."], "caution": "The crystal's structure or ground state is in some doubt; see the notes after the results.", "structure": {"cell": {"a": 2.904, "c": 17.797}, "sites": [["Ti", "1a", 0, 0, 0], ["Ti", "2g", 0, 0, 0.1969], ["Ti", "2g", 0, 0, 0.3931], ["Ir", "2h", 0.5, 0.5, 0.1013], ["Ir", "2h", 0.5, 0.5, 0.2928], ["Pt", "1d", 0.5, 0.5, 0.5]], "relaxed_in": "r²SCAN", "starting_structure": "a calculated one from the Alexandria database"}, "values": {"filled_shells": {"Ti 3d": {"electrons_per_atom": 2.8, "centre_eV": -2.67, "lower_mark_eV": -5.4, "upper_mark_eV": -0.3}, "Ir 5d": {"electrons_per_atom": 8.0, "centre_eV": -3.62, "lower_mark_eV": -5.4, "upper_mark_eV": -1.8}, "Pt 5d": {"electrons_per_atom": 8.9, "centre_eV": -4.16, "lower_mark_eV": -5.7, "upper_mark_eV": -2.4}}, "states_at_the_fermi_level_per_eV_per_atom": 0.82, "mean_states_per_eV_per_atom_in_ranges_from_the_fermi_level": {"−1.5 to 0 eV": 0.59, "−0.3 to 0 eV": 0.8, "0 to 0.3 eV": 0.81, "0 to 1.5 eV": 1.13}, "shares_at_the_fermi_level_percent": {"Ti 3d": 68, "Ir 5d": 17, "Pt 5d": 3, "the rest": 12}, "states_at_the_fermi_level_per_eV_per_atom_of_its_element": {"Ti 3d": 1.12, "Ir 5d": 0.35, "Pt 5d": 0.22}}, "ground_state": {"method": "r²SCAN", "program": "our DFT code", "energy_above_hull_meV_per_atom": 27, "magnetic_order": "antiferromagnetic", "kind_of_order_is_decided_in_this_method": false}, "notes_on_the_results": {"notes": ["Within 1.5 eV of the Fermi level the density of states, per eV and atom and averaged over about 0.1 eV, is highest (1.58) at +1.30 eV. Within 1.5 eV of the Fermi level it is lowest (0.43) at −0.75 eV.", "The remaining notes are on the crystal's structure and ground state.", "The magnetic order is undecided, since the lowest states are too close to rank with confidence."]}, "run_times": {"this_property": ["Our DFT code, r²SCAN single point with density of states, 2 runs (20 atoms, 1,587-point k-mesh for the density of states, spin-polarised): 2.1 min (432 k-points) and 2.4 min (972 k-points) on 16 vCPUs (AMD EPYC)."]}}